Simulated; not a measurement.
{"formula": "Pd0.75Rh0.25Te", "space_group": "P6_3/mmc", "property": "random alloy", "of": {"alloy": "Pd1-xRhxTe", "x": 0.25}, "method": {"name": "r²SCAN on a special quasirandom cell of 64 atoms, at 0 K and without the entropy of mixing", "program": "The DFT code, and icet 4.0 for the arrangement", "known_error": "We have no test on such alloys, and in our tests on eight alloys of two metals, the mixing energy missed the measured or fitted one by 17 meV per atom on average, and by 48 in Cu–Au."}, "notes": ["Neither end member was found to have moments, and the cell was calculated without spin.", "The distances are means over each shared site's 8 nearest atoms.", "The formation energy is relative to fcc Pd (ferromagnetic in r²SCAN, unlike the real metal; the moments lower that metal by about 10 meV per Pd atom), fcc Rh and trigonal Te."], "structure": {"cell": {"a": 4.136, "c": 5.757}, "sites": [[{"Pd": 0.75, "Rh": 0.25}, "2a", 0, 0, 0], ["Te", "2c", "1/3", "2/3", 0.25]], "relaxed_in": "r²SCAN", "starting_structure": "one between the relaxed PdTe and RhTe, both begun in the structure of PdTe, which is a measured one from the Crystallography Open Database"}, "values": {"mixing_energy_meV_per_atom": -1.6, "interaction_parameter_eV_per_shared_site": -0.017, "formation_energy_eV_per_atom": -0.35, "density_g_per_cm3": 9.08, "volume_Å3_per_atom": 21.32, "volume_above_vegards_law_percent": 0.2, "mean_nearest_neighbour_distances_Å": {"Pd–Pd": 2.87, "Pd–Rh": 2.89, "Pd–Te": 2.81, "Rh–Rh": 2.94, "Rh–Te": 2.73}}, "ground_state": {"method": "r²SCAN", "program": "dft", "energy_above_hull_meV_per_atom": 74}, "notes_on_the_results": {"notes": ["Among measured and predicted phases the hull is of Pd3Te2 (R32) and RhTe2 (C2/m), and lies 76 meV per atom below the end members in this structure, from which the mixing energy is taken.", "The mixing energy takes the end members on the cell's own k-points, and would be −1.7 meV per atom with them on their usual meshes. In our tests on small cells of metals, the k-points left errors of up to 4 meV per atom in the mixing energy.", "The structure is the supercell's average, in PdTe's symmetry, and the atoms lie up to 0.14 Å from its sites. A learned potential took the relaxation's first steps, and DFT finished it.", "The RhTe₂ on the hull lies 37 meV per atom below a measured form, which is in space group Pa-3 (COD 4124648)."]}, "run_times": {"this_property": ["r²SCAN single point, 4 runs (4 atoms): from 3 s (486 k-points, light settings) to 6 s (486 k-points, spin-polarised, light settings) on 4 vCPUs, summing to 18 s.", "r²SCAN relaxation, 2 runs (4 atoms, 4 steps): 4 s (567 k-points) and 21 s (3,072 k-points) on 4 vCPUs.", "r²SCAN single point with band energies (4 atoms, 700 k-points, bands at 218 k-points): 25 s on 4 vCPUs (Intel Xeon Platinum 8259CL).", "r²SCAN single point with density of states (4 atoms, 1,960 k-points): 7 s on 4 vCPUs (AMD EPYC 9R45).", "r²SCAN+SOC single point with density of states (4 atoms, 1,960 k-points): 9 s on 16 vCPUs (AMD EPYC).", "The learned potential PET-MAD, first guess at the structure, which DFT may not use (4 atoms): 19 s on 4 vCPUs (AMD EPYC).", "r²SCAN single point, 11 runs: from 4 s (4 atoms, 600 k-points, light settings) to 13 s (8 atoms, 300 k-points, spin-polarised, light settings) on 4 vCPUs (AMD EPYC), summing to 84 s.", "r²SCAN single point, 3 runs: from 14 s (4 atoms, 1,280 k-points) to 3.6 min (64 atoms, 80 k-points) on 16 vCPUs (AMD EPYC), summing to 4.1 min.", "r²SCAN relaxation (4 atoms, 567 k-points, 4 steps): 7 s on 4 vCPUs (AMD EPYC).", "r²SCAN relaxation, 2 runs (4 steps): 8 s (4 atoms, 3,468 k-points) and 3.3 min (64 atoms, 36 k-points) on 16 vCPUs (AMD EPYC).", "r²SCAN single point with band energies (4 atoms, 700 k-points, bands at 218 k-points): 7 s on 4 vCPUs (AMD EPYC).", "The learned potential PET-MAD, relaxations of the shaken end members, with the choice of their supercell (64 atoms): 35 s on 4 vCPUs (Intel Xeon).", "icet and the learned potential PET-MAD, search for a special quasirandom structure, and its relaxation to start DFT from (64 atoms): 49 s on 4 vCPUs (Intel Xeon).", "Together these used 2.4 vCPU-hours.", "Of these, the runs added for a random alloy's supercell (methods run: r²SCAN, a learned potential) used 2.3 vCPU-hours.", "A calculation may also rest on runs that weren't added for it.", "Its runs, timed or not, include those on its pure end members."]}}